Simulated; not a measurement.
{"formula": "Mg4Au3Sn", "space_group": "R-3m", "property": "Bader charges", "method": {"name": "r²SCAN, with Bader's analysis of the density", "program": "our DFT code", "known_error": "In our tests on over 100 crystals, our DFT code's and VASP's mean charges of an element differed by 0.01 e in the median, and by about 0.3 e at most, in perchlorates, where our DFT code's match a calculation with all the electrons."}, "notes": ["A Bader charge is not an oxidation state: in a salt it's usually smaller, and in an alloy it also counts how the atoms share the space.", "Our own script averages the atoms' charges, and gives any maximum of the density on a bond between two like atoms of a non-metal or metalloid to those atoms.", "Electrons between the atoms, as in an electride, count as an atom's unless the density has a maximum there.", "The values leave out spin–orbit coupling."], "values": {"mean_charges_e": {"Mg": 1.61, "Au": -1.76, "Sn": -1.15}, "mean_basin_volumes_Å3": {"Mg": 6.0, "Au": 31.3, "Sn": 32.2}}, "structure": {"cell": {"a": 4.714, "c": 23.391}, "sites": [["Mg", "6c", 0, 0, 0.1178], ["Mg", "6c", 0, 0, 0.3697], ["Au", "3a", 0, 0, 0], ["Au", "6c", 0, 0, 0.2494], ["Sn", "3b", 0, 0, 0.5]], "relaxed_in": "r²SCAN", "starting_structure": "a calculated one from the Alexandria database"}, "ground_state": {"method": "r²SCAN", "program": "our DFT code", "energy_above_hull_meV_per_atom": 73, "magnetic_order": "none"}, "run_times": {"this_property": ["Our DFT code, r²SCAN single point with Bader charges (8 atoms, 784 k-points): 23 s on 4 vCPUs (AMD EPYC)."]}}